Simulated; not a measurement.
{"formula": "NaCuPuS3", "space_group": "Cmcm", "property": "band gap", "method": {"name": "HSE06, without phonons or spin–orbit coupling", "program": "dft", "known_error": "We have no test on such magnets, and in our tests on four magnetic dioxides of actinides HSE06 missed the measured gap by 0.3 eV on average."}, "notes": ["The least direct gap is taken within one spin.", "HSE06's band edges were sought on its k-mesh, at points where the ground state's bands lie at or near their edges, and where its own levels pointed to a narrower gap. So a place that symmetry doesn't fix is usually taken from those bands, and is only rough.", "Spin–orbit coupling, which is left out, splits a partly filled f shell, and may change this gap markedly.", "Coordinates of k are in the reciprocal axes of the conventional cell.", "The remaining notes are on the crystal's structure and ground state.", "A partly filled 5f shell has several states in r²SCAN, and a calculation can end in one that is up to 0.1 eV per atom above the lowest, with another gap and another ranking of the magnetic orders.", "r²SCAN puts the filled 5f levels of plutonium too high and the empty ones too low, so the real gap may be much wider than r²SCAN's.", "r²SCAN can choose the wrong magnetic order, or give one to a crystal that really has none."], "caution": "The crystal's structure or ground state is in some doubt; see the notes after the results.", "values": {"band_gap_eV": 1.18, "gap_type": "indirect", "valence_top_at": "Γ", "conduction_bottom_at": "near k = (0.33, 1, 0)", "least_direct_gap_eV": 1.43, "least_direct_gap_at": "near k = (0.33, 1, 0)", "band_gap_with_spin_orbit_eV": null}, "structure": {"cell": {"a": 3.936, "b": 12.702, "c": 10.323}, "sites": [["Na", "4c", 0, 0.2509, 0.25], ["Cu", "4c", 0, 0.5289, 0.25], ["Pu", "4a", 0, 0, 0], ["S", "4c", 0, 0.9253, 0.25], ["S", "8f", 0, 0.3676, 0.5704]], "relaxed_in": "r²SCAN", "starting_structure": "a calculated one from the Alexandria database"}, "ground_state": {"method": "r²SCAN", "program": "dft", "energy_above_hull_meV_per_atom": 0, "band_gap_eV": 0.2, "band_gap_with_spin_orbit_eV": 0.14, "magnetic_order": "ferromagnetic", "kind_of_order_is_decided_in_this_method": false}, "notes_on_the_results": {"notes": ["Both edges belong to the majority spin.", "HSE06 with spin–orbit coupling isn't set up here for magnets. The change that the coupling makes in r²SCAN would leave a gap of 1.12 eV, but what it does to this partly filled shell there needn't hold in HSE06.", "The remaining notes are on the crystal's structure and ground state.", "The ground state's moments on plutonium are the spins alone, without the orbital moments that spin–orbit coupling brings. The real moments on plutonium, and their order, may be quite different, or they may vanish.", "The magnetic order is undecided, since the lowest states are too close to rank with confidence."]}, "run_times": {"this_property": ["HSE06 single point with band energies, 2 runs (12 atoms, 24 k-points, bands at 4 k-points, spin-polarised): 4.1 to 15 min each on 16 vCPUs (Intel Xeon).", "PBEsol+U single point, 3 runs (12 atoms, 12 k-points, spin-polarised): 14 s to 1.8 min each on 4 vCPUs (Intel Xeon), summing to 2.5 min.", "PBEsol+U search for the lowest filling of the orbitals (12 atoms, 12 k-points, spin-polarised, light settings): 3.0 min on 4 vCPUs (Intel Xeon).", "Together these used 5.4 vCPU-hours."]}}